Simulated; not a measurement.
{"formula": "Nb3MoSeS7", "space_group": "R3m", "property": "magnetic moments under pressure", "method": {"name": "r²SCAN+rVV10, from cells of slightly less and more volume with the shape and atoms relaxed, at 0 K", "program": "dft", "known_error": "In our tests of r²SCAN on three strongly magnetic metals, the net moment's fall with pressure was within 12% of the measured one in two of them, but three times too small in YFe₂, and in 29 crystals whose d ln m/d ln V was 1 or more, another meta-GGA found no magnetic order in half, and typically differed by a factor of two in the rest."}, "notes": ["Its molecules, chains or layers are only weakly bound to one another, so the modulus, and any slope per GPa, is rough.", "The remaining notes are on the crystal's structure and ground state.", "r²SCAN+rVV10 can give a metal moments that are too large, or that the real one lacks, and can choose the wrong order."], "caution": "The crystal's structure or ground state is in some doubt; see the notes after the results.", "structure": {"cell": {"a": 3.319, "c": 73.738}, "sites": [["Nb", "3a", 0, 0, 0], ["Nb", "3a", 0, 0, 0.2501], ["Nb", "3a", 0, 0, 0.5003], ["Mo", "3a", 0, 0, 0.7484], ["Se", "3a", 0, 0, 0.1044], ["S", "3a", 0, 0, 0.0616], ["S", "3a", 0, 0, 0.3121], ["S", "3a", 0, 0, 0.3546], ["S", "3a", 0, 0, 0.5622], ["S", "3a", 0, 0, 0.6047], ["S", "3a", 0, 0, 0.8124], ["S", "3a", 0, 0, 0.8548]], "relaxed_in": "r²SCAN+rVV10", "starting_structure": "a calculated one, made by putting other elements into a structure from the Materials Project or the Crystallography Open Database and relaxing it with the learned potential PET-OMat"}, "values": {"log_moment_slope_with_log_volume": 0.57, "hydrostatic_bulk_modulus_GPa": 38.7}, "ground_state": {"method": "r²SCAN+rVV10", "program": "dft", "energy_above_hull_meV_per_atom": 15, "magnetic_order": "ferromagnetic", "kind_of_order_is_decided_in_this_method": false}, "notes_on_the_results": {"notes": ["With 2% less and more volume (steps of 0.02 in ln V), and the shape and atoms relaxed, in the same magnetic order, the pressure changes by +0.87 and −0.68 GPa, which is a bulk modulus of 38.7 GPa. Each 1% of volume changes a by 0.11% and c by 0.77%.", "The integral of the spin density's size, which is 0.22 μB per atom, changes by −1.29% when squeezed and by +1.00% when stretched, so d ln m/d ln V is 0.57. The net moment changes by −0.026 and +0.017 μB per formula unit.", "The remaining notes are on the crystal's structure and ground state.", "The crystal's relaxation moved far from the starting structure.", "The magnetic order is undecided, since the lowest states are too close to rank with confidence."]}, "run_times": {"this_property": ["r²SCAN+rVV10 relaxation in a fixed cell, 5 runs (12 atoms, 484 k-points, spin-polarised): from 49 s (3 steps) to 59 s (4 steps) on 16 vCPUs (Intel Xeon), summing to 4.5 min."]}}